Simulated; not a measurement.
{"formula": "Sc2RuGe", "space_group": "P4/mmm", "property": "Mössbauer parameters", "of": {"nucleus": "99Ru"}, "method": {"name": "r²SCAN", "program": "dft", "known_error": "In our tests its isomer shifts missed 11 measured ones by 0.06 mm/s on average, of a range of 1.9."}, "notes": ["The parameters are for atoms at rest. Velocities are for the γ ray of 89.4 keV. The coupling is eQVzz, for the excited level's tabulated quadrupole moment Q of +231 mb (Stone, IAEA, INDC(NDS)-0833, 2021).", "The isomer shift is against Ru metal, from the density at the nucleus by a straight line that is fitted to the measured shifts of 11 sites. Four of those are complex ions, which we calculated in salts of our own choice. We haven't compared this nucleus's calculated couplings with measured ones."], "caution": "Some of these results are doubtful; see the notes after them.", "values": {"sites": {"Ru": {"isomer_shift_mm_per_s": -0.13, "quadrupole_coupling_mm_per_s": -0.1, "Vzz_1e21_V_per_m2": -1.23, "asymmetry": 0, "Vzz_axis": "along c"}}}, "structure": {"cell": {"a": 4.497, "c": 3.41}, "sites": [["Sc", "2e", 0, 0.5, 0.5], ["Ru", "1a", 0, 0, 0], ["Ge", "1c", 0.5, 0.5, 0]], "relaxed_in": "r²SCAN", "starting_structure": "a calculated one from the Alexandria database"}, "ground_state": {"method": "r²SCAN", "program": "dft", "energy_above_hull_meV_per_atom": 110, "magnetic_order": "none"}, "notes_on_the_results": {"notes": ["At Ru, a coarser mesh of k-points changes the quadrupole coupling by 0.01 mm/s.", "By Löwdin's projections, Ru's d orbitals hold 7.53 electrons, and dxy + dx²−y² − (dxz + dyz)/2 − dz² is +0.05, with z along the axis of Vzz. These counts move charge from anions to cations, so they compare only between sites with like neighbours, and to about 0.03 electron. A positive imbalance makes Vzz more positive, but uneven p orbitals, which aren't counted, often outweigh it."]}, "run_times": {"this_property": ["r²SCAN single point with electric field gradients (4 atoms, 14,256 k-points): 10 s on 16 vCPUs (AMD EPYC).", "r²SCAN single point with electric field gradients (4 atoms, 5,508 k-points): 42 s on 4 vCPUs (Intel Xeon).", "r²SCAN single point (4 atoms, 3,146 k-points): 35 s on 4 vCPUs (Intel Xeon).", "Together these used 7.8 vCPU-minutes."]}}